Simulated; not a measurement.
{"formula": "Ba2PdO2F2", "space_group": "I4/mmm", "property": "magnetic ground state among collinear orders", "method": {"name": "r²SCAN", "program": "dft", "known_error": "On oxides and halides that come out as metals without a U in our tests, it told rightly whether a magnet has a net moment or is an antiferromagnet in 25 of 44, and gave moments to 32 of 38 that have no magnetic order."}, "notes": ["The moments are spins alone, and a site's is that within a sphere whose radius is about 0.4 of its atom's shortest bond.", "This is the lowest state found from five collinear starts.", "Without a U, r²SCAN can turn an insulating oxide or halide with moments into a metal.", "r²SCAN can give a metal moments that are too large, or that the real one lacks, and can choose the wrong order."], "caution": "Some of these results are doubtful; see the notes after them.", "values": {"magnetic_order": "ferromagnetic", "kind_of_order_is_decided_in_this_method": false, "net_moment_μB_per_formula_unit": 0.16, "magnetisation_T": 0.015, "site_moments_μB": {"Pd": 0.09}, "spin_polarisation_at_fermi_level_percent": -43}, "structure": {"cell": {"a": 4.158, "c": 14.031}, "sites": [["Ba", "4e", 0, 0, 0.3653], ["Pd", "2a", 0, 0, 0], ["O", "4c", 0, 0.5, 0], ["F", "4d", 0, 0.5, 0.25]], "relaxed_in": "r²SCAN", "starting_structure": "a measured one from the Crystallography Open Database"}, "ground_state": {"method": "r²SCAN", "program": "dft", "energy_above_hull_meV_per_atom": 57}, "notes_on_the_results": {"notes": ["Its moments are too faint for the states to be ranked, so the kind of order isn't decided.", "The polarisation is averaged over about 0.1 eV, and is negative since it favours the minority spin.", "The pairs that O bridges at over 140° are Pd–O–Pd at 4.16 Å (180°)."]}}